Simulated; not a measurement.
{"formula": "In(SeO3)F", "space_group": "P-1", "property": "lattice thermal conductivity", "of": {"temperature_K": 300}, "method": {"name": "the phonons' Boltzmann equation with three-phonon, four-phonon and isotope scattering, and wave-like tunnelling between branches, on forces from r²SCAN", "program": "The DFT code, phono3py 4.13 and FourPhonon 1.3, with our own scripts for the force constants", "known_error": "In our test of r²SCAN near 300 K on 44 crystals that are bonded in three dimensions, it lay typically 13% above single crystals' measured values and 50% above polycrystals', and one in ten was off by a factor of 2."}, "notes": ["The crystal is taken as perfectly ordered, and any mixing of its elements on one kind of site, as in a solid solution, would usually lower the conductivity, and greatly if their masses differ widely.", "The conductivity is a mean over directions, for the perfect lattice as it is at 0 K, whether or not that survives to this temperature.", "The force constants were fitted to the forces in 142 randomly displaced supercells, with Born charges found by perturbation theory with r²SCAN.", "The strongest bonds set the cubic forces' share, which says little of a loosely held atom.", "The carriers' medians are weighted by the heat that each mode carries, and that of the free path needn't be the product of the other two. These medians follow whichever modes still carry the heat, so more scattering can raise them.", "Branches are counted from the lowest at each wavevector.", "The phonons' mesh has 637 wavevectors, and a listed mode's share of the heat is that of all its equivalent wavevectors together. The modes nearest Γ also stand for the longer waves that the mesh misses, so their shares, and those of the lowest frequencies, depend on the mesh. The four-phonon rates are sampled at random, so the lifetime and share of a mode that is scattered mostly that way can be far off.", "Tunnelling between branches is in the conductivity, and is left out of the shares of the heat and of the medians.", "Wavevectors q are in the reciprocal axes of the conventional cell.", "The remaining notes are on the crystal's structure and ground state.", "The gap in r²SCAN is typically 20 to 30% too narrow, by our tests."], "structure": {"cell": {"a": 4.195, "b": 6.478, "c": 6.551, "alpha": 100.99, "beta": 100.52, "gamma": 90.28}, "sites": [["In", "2i", 0.0713, 0.1767, 0.2428], ["Se", "2i", 0.2013, 0.3326, 0.7885], ["O", "2i", 0.0172, 0.8438, 0.108], ["O", "2i", 0.1057, 0.5113, 0.2806], ["O", "2i", 0.2349, 0.1703, 0.5622], ["F", "2i", 0.4359, 0.8059, 0.7904]], "relaxed_in": "r²SCAN", "starting_structure": "a calculated one from the Open Quantum Materials Database"}, "values": {"conductivity_W_per_m_K": 2.7, "conductivity_by_axis_W_per_m_K": {"a": 2.9, "b": 2.8, "c": 2.7}, "principal_conductivities_W_per_m_K": [2.2, 2.8, 3.1], "isotopically_pure_conductivity_W_per_m_K": 2.7, "conductivity_in_100_nm_grains_W_per_m_K": 2.2, "conductivity_by_axis_within_one_100_nm_grain_W_per_m_K": {"a": 2.3, "b": 2.3, "c": 2.3}, "frequency_below_which_heat_is_carried_in_100_nm_grains_cm-1": {"50%": 58, "90%": 203}, "percent_of_heat_by_the_lowest_three_branches_in_100_nm_grains": 62, "lattice_thermal_diffusivity_mm2_per_s": 1.2, "isochoric_heat_capacity_MJ_per_m3_K": 2.27, "heat_carriers": {"median_free_path_nm": 15, "median_speed_km_per_s": 2.2, "median_lifetime_ps": 6.0, "percent_of_heat_capacity_that_carries_half_the_heat": 1.3}, "frequency_below_which_heat_is_carried_cm-1": {"50%": 48, "90%": 177}, "percent_of_heat_by_frequency_cm-1": {"0 to 50": 52, "50 to 100": 25, "100 to 150": 11, "150 to 200": 4, "200 to 250": 2, "250 to 300": 1, "300 to 350": 1, "over 350": 4}, "percent_of_heat_by_branch": {"1": 25, "2": 27, "3": 17, "4": 3, "5": 4, "6": 3, "7 to 36": 20}, "modes_that_carry_the_most_heat": [{"branch": 1, "at": "q = (0, 1/7, 0)", "equivalent_wavevectors": 2, "frequency_cm-1": 15, "speed_km_per_s": 2.1, "lifetime_ps": 78, "percent_of_heat": 2.1}, {"branch": 1, "at": "q = (1/13, 0, 0)", "equivalent_wavevectors": 2, "frequency_cm-1": 10, "speed_km_per_s": 1.9, "lifetime_ps": 110, "percent_of_heat": 1.9}, {"branch": 2, "at": "q = (1/13, 0, 0)", "equivalent_wavevectors": 2, "frequency_cm-1": 13, "speed_km_per_s": 2.2, "lifetime_ps": 73, "percent_of_heat": 1.7}, {"branch": 3, "at": "q = (1/13, 0, 0)", "equivalent_wavevectors": 2, "frequency_cm-1": 32, "speed_km_per_s": 4.9, "lifetime_ps": 14, "percent_of_heat": 1.6}, {"branch": 3, "at": "q = (0, 0, 1/7)", "equivalent_wavevectors": 2, "frequency_cm-1": 37, "speed_km_per_s": 5.0, "lifetime_ps": 11, "percent_of_heat": 1.6}, {"branch": 2, "at": "q = (0, 1/7, 0)", "equivalent_wavevectors": 2, "frequency_cm-1": 18, "speed_km_per_s": 2.3, "lifetime_ps": 41, "percent_of_heat": 1.4}, {"branch": 2, "at": "q = (0, 0, 1/7)", "equivalent_wavevectors": 2, "frequency_cm-1": 17, "speed_km_per_s": 2.1, "lifetime_ps": 44, "percent_of_heat": 1.2}, {"branch": 3, "at": "q = (0, 1/7, 0)", "equivalent_wavevectors": 2, "frequency_cm-1": 33, "speed_km_per_s": 4.1, "lifetime_ps": 11, "percent_of_heat": 1.2}], "heat_capacity_weighted_anharmonic_linewidth_percent_of_frequency": 3.6, "cubic_forces_at_classical_thermal_displacements_percent_of_harmonic": 16, "four_phonon_percent_of_heat_carrying_phonons_scattering": 19, "tunnelling_percent_of_conductivity": 11}, "ground_state": {"method": "r²SCAN", "program": "dft", "energy_above_hull_meV_per_atom": 0, "magnetic_order": "none"}, "notes_on_the_results": {"notes": ["The direction of the lowest principal value lies 32° from the normal to a and b.", "The conductivity would be 24% higher without four-phonon scattering, and unchanged in the relaxation-time approximation.", "Our own correction for the longest sound waves, which phono3py's mesh samples poorly, gives 11% of the conductivity.", "The grains' walls are taken to scatter every phonon. The conductivity in grains includes 0.29 W/(m K) of tunnelling, which was calculated again with the walls' scattering added to the modes' widths. The values by axis within one grain include tunnelling.", "Tunnelling isn't calculated again for the mean values without four-phonon scattering and with one isotope of each element, but is held at 0.29 W/(m K).", "By the fitted force constants, the lowest optical mode at Γ is 68 cm⁻¹, with 78% of its kinetic energy on In; and the lowest mode of the waves that double the cell, at q = (0, 0, 1/2), is 33 cm⁻¹, with 54% of its kinetic energy on In, 23% on Se and 13% on O. Under 40 cm⁻¹ the fit can be off by tens of cm⁻¹, and can hide a weak instability. A mode can be low because its atoms are heavy, so these shares needn't show which atom is held most loosely.", "A separate calculation of its harmonic spectrum, by frozen waves, found no imaginary mode at its own wavevectors."]}, "run_times": {"this_property": ["Drawing of randomly displaced supercells: 2 s on 4 vCPUs (AMD EPYC).", "r²SCAN single point, 116 runs: from 10 s (36 atoms, 4 k-points) to 22 s (48 atoms, 2×2×2 k-mesh) on 4 vCPUs (AMD EPYC), summing to 34 min.", "r²SCAN single point, 30 runs (60 atoms): from 8 s (6 k-points) to 15 s (2×2×2 k-mesh) on 16 vCPUs (AMD EPYC), summing to 5.5 min.", "r²SCAN DFPT permittivity and Born charges with their ground state (12 atoms, 60 k-points, further k-points of its own for the field's response): 15 s on 16 vCPUs (AMD EPYC).", "phono3py and FourPhonon, phonon Boltzmann transport with three-phonon scattering and randomly sampled four-phonon processes, after a fit of force constants to given forces (12 atoms, 637 three-phonon q-points): 9.8 min on 16 vCPUs (AMD EPYC).", "Together these used 6.4 vCPU-hours."]}}